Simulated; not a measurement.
{"formula": "Cs3TlMn2Cl8", "space_group": "P-3m1", "property": "magnetic ground state among collinear orders", "method": {"name": "r²SCAN+U+rVV10 (U = 1.7 eV on Mn)", "program": "dft", "known_error": "On oxides and halides with a U in our tests, it told rightly whether a magnet has a net moment or is an antiferromagnet in 158 of 184, missed measured ordered moments by 0.3 μB on average, and gave an order to 10 of 11 that really have none. Its competing phases and elements may have used any of our builds. Put on one zero, their energies agreed within 0.13 meV per atom in nine of ten, but about one magnetic run in fifty ended in another state."}, "notes": ["The moments are spins alone, and a site's is that within a sphere whose radius is about 0.4 of its atom's shortest bond.", "A label such as Cl1 counts that element's sites, in the structure's order.", "The values with spin–orbit coupling rest on a further run, with no atom moved and the spins started along c. All the others leave it out.", "In our tests on five chlorides and bromides, the gap in r²SCAN with a U was up to 1.5 eV too narrow.", "With spin–orbit coupling a gap in r²SCAN+U+rVV10 is usually too narrow, so it needn't be nearer the real one than the gap without."], "caution": "Some of these results are doubtful; see the notes after them.", "structure": {"cell": {"a": 7.476, "c": 9.855}, "sites": [["Cs", "1a", 0, 0, 0], ["Cs", "2d", "1/3", "2/3", 0.385], ["Tl", "1b", 0, 0, 0.5], ["Mn", "2d", "1/3", "2/3", 0.8179], ["Cl", "2d", "1/3", "2/3", 0.0516], ["Cl", "6i", 0.1706, 0.8294, 0.7077]], "relaxed_in": "r²SCAN+U+rVV10 (U = 1.7 eV on Mn)", "starting_structure": "a calculated one from the Alexandria database"}, "values": {"magnetic_order": "antiferromagnetic", "kind_of_order_is_decided_in_this_method": true, "net_moment_μB_per_formula_unit": 0.0, "site_moments_μB": {"Mn": [4.27, -4.27], "Cl1": [0.03, -0.03], "Cl2": [0.03, -0.03]}, "with_spin_orbit": {"sizes_of_spin_moments_μB": {"Mn": 4.27}}, "without_it_on_the_same_k_points": {"sizes_of_spin_moments_μB": {"Mn": 4.27}}, "list_of_orders": [{"order": "spins opposed in 2/3 of the Mn–Mn pairs at 5.61 Å and 1/3 at 7.61 Å", "energy_meV_per_magnetic_atom": -1.3}, {"order": "the ground state's order (spins opposed in all of the Mn–Mn pairs at 5.61 Å and all at 7.61 Å)", "energy_meV_per_magnetic_atom": -1.3}, {"order": "spins opposed in 1/3 of the Mn–Mn pairs at 5.61 Å and 1/3 at 7.61 Å", "energy_meV_per_magnetic_atom": -1.3}, {"order": "spins opposed in none of the Mn–Mn pairs at 5.61 Å and all at 7.61 Å", "energy_meV_per_magnetic_atom": -1.1}, {"order": "parallel spins", "energy_meV_per_magnetic_atom": 0}]}, "ground_state": {"method": "r²SCAN+U+rVV10", "program": "dft", "energy_above_hull_meV_per_atom": 81}, "notes_on_the_results": {"notes": ["By their coarse meshes of k-points, the list's energies can be several meV off.", "Spins are opposed in all of the Mn–Mn pairs at 5.61 Å and in none at 7.48 Å. The spins form alternating (001) layers, 3.6 to 6.3 Å apart.", "This is the lowest state found from eight collinear starts. The list's distances and energies, per Mn, are from rougher runs with fewer k-points, on the structure relaxed from parallel spins. With the full k-points, and relaxed only where that promised a gain, this state lies 1.3 meV per Mn below parallel spins. Relaxing this order promised next to no gain, so its structure is the one to which the parallel start relaxed. The order that is lowest in the list has no final run to set against this one, so the pattern of the opposed spins is in doubt. The list leaves out further states, from −0.8 up."]}}